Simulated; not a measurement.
{"formula": "Sc5Rh4In", "space_group": "P4/mmm", "property": "optical response and colour of a metal", "method": {"name": "r²SCAN", "program": "dft", "known_error": "In our tests on 21 metals, its reflectance near 633 nm missed the measured one by 4 percentage points in the median, but by 19 to 28 in copper, TiN and AuAl₂, and in an earlier test by 38 in VN."}, "notes": ["The spectrum is that of independent particles, without local fields or spin–orbit coupling. The free electrons' damping isn't calculated, but taken as 0.1 eV. The transitions between bands are smeared by 0.1 eV, and their lifetimes, which would smooth peaks and dips, are left out.", "A reflectance is a flat surface's at normal incidence, and the colour is that of its mirror reflection in daylight. They and ε are means over polarisations. The film is free-standing and has that mean ε, and the sunlight is AM1.5G. The sphere is far smaller than the wavelength, and a value for a range is a mean over photon energy. The dip is the lowest clear local minimum from 390 to 750 nm, and its place is only rough.", "The lowest plasmon is taken as the first energy at which ε₁ rises through zero with an ε₂ under 2, or under 5 if that zero is sharp. The strongest peak of energy loss can lie far higher. Over 8 eV ε₁ often grazes zero, so the plasmon can be many eV wide, and another zero could have counted. Its energy hasn't been tested against measurement."], "structure": {"cell": {"a": 3.202, "c": 17.29}, "sites": [["Sc", "1a", 0, 0, 0], ["Sc", "2g", 0, 0, 0.1876], ["Sc", "2g", 0, 0, 0.3751], ["Rh", "2h", 0.5, 0.5, 0.0939], ["Rh", "2h", 0.5, 0.5, 0.2831], ["In", "1d", 0.5, 0.5, 0.5]], "relaxed_in": "r²SCAN", "starting_structure": "a calculated one from the Alexandria database"}, "values": {"unscreened_plasma_energy_of_free_electrons_eV": 3.87, "least_unscreened_plasma_energy_over_polarisations_eV": 3.8, "polarisation_of_plasmon_and_onset": "none, as they are those of the mean ε", "lowest_plasmon_eV": 11.57, "interband_onset_eV": null, "reflectance_percent": {"450 nm": 36, "550 nm": 44, "633 nm": 52, "650 nm": 53}, "permittivity_at_633_nm": {"ε1": -3.2, "ε2": 13}, "dip_in_reflectance": {"wavelength_nm": 400, "reflectance_percent": 34}, "interband_ε2": {"0.5 eV": 79, "0.75 eV": 59, "1 eV": 35, "1.25 eV": 24, "1.5 eV": 17, "2 eV": 13, "3 eV": 8.7, "5 eV": 13}, "plasmonic_quality_−ε1/ε2_at_633_nm": 0.24, "colour_CIELAB": {"L*": 73, "a*": 5, "b*": 10, "C*": 11}, "sunlight_absorbed_by_an_opaque_piece_percent": 43, "daylight_through_a_10_nm_film_percent": 39, "width_of_hyperbolic_range_eV": 0.0, "absorption_of_a_small_sphere_in_water_um2_per_um3": {"400 to 700 nm": 20, "700 to 1350 nm": 6.4}, "mean_interband_ε2_from_800_to_2500_nm": 41}, "ground_state": {"method": "r²SCAN", "program": "dft", "energy_above_hull_meV_per_atom": 16, "magnetic_order": "none"}, "notes_on_the_results": {"notes": ["The free electrons' plasma energy is 3.87 eV (3.8 across c and 4.0 along c). The mean ε₁ first rises through zero at 2.31 eV, but with an ε₂ of 9.7 that is too damped to count as a plasmon. The lowest zero that is sharp, or has little loss, is the plasmon at 11.57 eV.", "Up to 8 eV, the mean ε₂ of the transitions between bands has a local peak of 21 at 4.3 eV. It is already over 1 at 0.3 eV, the lowest energy that is looked at, so no onset is given. A clear window, in which it stays under 1 just above the plasmon, is looked for only where the plasmon lies under 5 eV.", "At 633 nm, depending on the polarisation, it reflects 53% across c and 51% along c, a contrast of 2 points.", "Between 0.5 and 5 eV, a small sphere of it in water absorbs with its most prominent peak at 2.34 eV, where its cross-section for each volume is 23 μm² per μm³ and ε is −0.79 + 9.4i for the polarisation that absorbs most. By 5 eV that cross-section has risen further, to 40. The sphere's plasmon needs ε₁ near −3.5 and a small ε₂.", "From 4.34 eV to 4.50 eV, ε₁ is negative for one polarisation and positive for another, and that is the widest of several such stretches. But to count as hyperbolic it has to be larger in size than ε₂ in both, and no such range is 0.05 eV wide. Within that stretch it comes nearest at 4.42 eV, where ε is −2.4 + 20i across c and 2.6 + 22i along c."]}, "run_times": {"this_property": ["r²SCAN single point with independent-particle optics (10 atoms, 392 k-points, 168 bands, k·p interpolation between the k-points): 2.6 min on 4 vCPUs (AMD EPYC)."]}}